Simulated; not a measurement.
{"formula": "TiPdPt2", "space_group": "P4/mmm", "property": "orbital make-up of the electronic states", "method": {"name": "r²SCAN, with Löwdin's projections of the states", "program": "our DFT code", "known_error": "In our tests on 61 crystals, our DFT code and VASP agreed within 0.05 eV on a centre and 1 point on a share nine times in ten, but another choice of orbitals often changes a share by 10 to 60% of itself, and typically moves a centre by 0.1 eV, or by 0.3 for an early metal's d and 0.7 for a metal's p."}, "notes": ["Our DFT code projects the states on free atoms' orbitals, made orthogonal by Löwdin's method, and our own script averages over energy, so counts and shares are approximate.", "A shell's centre is the mean energy of the middle 80% of its filled states, over all its element's atoms, and its marks are the means around their 10% and 90% points. Its count includes its share of the bonds, so a formally empty shell has one too.", "Energies are from the Fermi level, and states are counted down to −12 eV, or −17 for Ti 3d. A shell may have gaps between its marks, so its centre is a mean and needn't be a level. Weight in a distant band can pull a mark far out, and the centre too.", "Densities of states are of both spins, and are converged to about 5%, except beside narrow peaks and in dips. Those at the Fermi level are averaged over about 0.1 eV, so beside a steep edge they take in its tail.", "The rest of the states lies in shells that aren't named, such as most elements' outer s, or in no orbital, as between the atoms. Most metals' empty p shells aren't projected on, so their neighbours' counts and shares take in part of that weight.", "These states are calculated without spin–orbit coupling, which would split Pt 5d."], "structure": {"cell": {"a": 3.925, "c": 3.882}, "sites": [["Ti", "1a", 0, 0, 0], ["Pd", "1c", 0.5, 0.5, 0], ["Pt", "2e", 0, 0.5, 0.5]], "relaxed_in": "r²SCAN", "starting_structure": "a calculated one from the Alexandria database"}, "values": {"filled_shells": {"Ti 3d": {"electrons_per_atom": 2.7, "centre_eV": -3.41, "lower_mark_eV": -6.2, "upper_mark_eV": -1.2}, "Pd 4d": {"electrons_per_atom": 9.2, "centre_eV": -3.87, "lower_mark_eV": -6.1, "upper_mark_eV": -1.7}, "Pt 5d": {"electrons_per_atom": 9.0, "centre_eV": -4.12, "lower_mark_eV": -6.2, "upper_mark_eV": -1.7}}, "states_at_the_fermi_level_per_eV_per_atom": 0.22, "mean_states_per_eV_per_atom_in_ranges_from_the_fermi_level": {"−1.5 to 0 eV": 0.49, "−0.3 to 0 eV": 0.12, "0 to 0.3 eV": 0.8, "0 to 1.5 eV": 1.42}, "shares_at_the_fermi_level_percent": {"Ti 3d": 64, "Pt 5d": 17, "Pd 4d": 7, "the rest": 12}, "states_at_the_fermi_level_per_eV_per_atom_of_its_element": {"Ti 3d": 0.55, "Pd 4d": 0.063, "Pt 5d": 0.072}}, "ground_state": {"method": "r²SCAN", "program": "our DFT code", "energy_above_hull_meV_per_atom": 5, "magnetic_order": "none"}, "notes_on_the_results": {"notes": ["Within 1.5 eV of the Fermi level the density of states, per eV and atom and averaged over about 0.1 eV, is highest (2.32) at +0.45 eV. It stays above half of that from +0.23 to +1.13 eV. Within 1.5 eV of the Fermi level it is lowest (0.11) at −0.20 eV."]}, "run_times": {"this_property": ["Our DFT code, r²SCAN single point with density of states (4 atoms, 9×9×9 k-mesh, 17×17×17 k-mesh for the density of states): 22 s on 4 vCPUs (AMD EPYC)."]}}